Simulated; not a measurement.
{"formula": "GdMgGa", "space_group": "P-62m", "property": "plasma frequency and Fermi velocity", "method": {"name": "r²SCAN", "program": "The DFT code and BoltzTraP2 26.3.1", "known_error": "In our tests on 28 metals, its plasma frequencies missed the measured ones by 13% in the median and were mostly too high, most of all in the magnets Fe and FeSn, at 1.7 and 2.6 times the measured."}, "notes": ["BoltzTraP2 interpolated the bands from 616 irreducible k-points. The sums over the Fermi surface are at 300 K, without spin–orbit coupling. The plasma frequency is Drude's, unscreened. All electrons are taken to have one mean free path λ, which isn't calculated. Correlations that make electrons heavier are left out.", "These are the figures of the magnetic order that is given, and can change much with that order.", "The remaining notes are on the crystal's structure and ground state.", "A non-collinear magnetic order, of which none was calculated, may be lower.", "r²SCAN can choose the wrong magnetic order in a metal."], "caution": "Some of these results are doubtful; see the notes after them.", "structure": {"cell": {"a": 7.325, "c": 4.449}, "sites": [["Gd", "3f", 0.4244, 0, 0], ["Mg", "3g", 0.7569, 0, 0.5], ["Ga", "1a", 0, 0, 0], ["Ga", "2d", "1/3", "2/3", 0.5]], "relaxed_in": "r²SCAN", "starting_structure": "a calculated one from the Materials Project"}, "values": {"plasma_frequency_eV": 1.04, "rms_fermi_velocity_1e5_m_per_s": 2.96, "resistivity_times_mean_free_path_1e-16_ohm_m2": 143, "lowest_plasma_frequency_eV": 0.74, "highest_plasma_frequency_eV": 1.48, "resistivity_times_mean_free_path_along_best_axis_1e-16_ohm_m2": 81.3, "resistivity_times_mean_free_path_along_worst_axis_1e-16_ohm_m2": 231}, "ground_state": {"method": "r²SCAN", "program": "dft", "energy_above_hull_meV_per_atom": 0, "magnetic_order": "antiferromagnetic", "kind_of_order_is_decided_in_this_method": false}, "notes_on_the_results": {"notes": ["The plasma frequency is 0.74 eV in the ab plane and 1.48 along c, with a root mean square of 1.04. On their own k-mesh, these sums have 0.11 states per eV and atom at the Fermi level.", "The resistivity times λ is 231 × 10⁻¹⁶ Ω m² in the ab plane and 81.3 along c, with a harmonic mean of 143.", "In this method it has few carriers, whose number rests on a slight overlap of the bands, so these figures are only rough.", "The remaining notes are on the crystal's structure and ground state.", "The magnetic order is undecided, since the lowest states are too close to rank with confidence.", "In its magnetic order, a distortion shifts atoms by up to 0.01 Å, which is averaged out in the structure that is given."]}, "run_times": {"this_property": ["r²SCAN single point with band energies, 7 runs (18 atoms, 264 k-points, spin-polarised): from 1.9 min (bands at 42 k-points) to 5.6 min (bands at 616 k-points) on 16 vCPUs (AMD EPYC), summing to 26 min.", "BoltzTraP2, band interpolation and Boltzmann transport, 4 runs (18 atoms): from 2 s (16 bands, 42 irreducible k-points) to 6 s (18 bands, 616 irreducible k-points) on 4 vCPUs (AMD EPYC), summing to 14 s.", "Together these used 6.9 vCPU-hours."]}}